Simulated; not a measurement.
{"formula": "TlMoO2(PO4)", "space_group": "Fddd", "property": "electric field gradients and quadrupole couplings", "method": {"name": "r²SCAN", "program": "dft", "known_error": "In our tests on 74 crystals, 83 quadrupole couplings of various elements lay typically 10% from the measured ones, and within 25% four times in five, though small ones can be far off."}, "notes": ["The gradients are for atoms at rest. Vzz is the tensor's principal value of largest size. A coupling is the size of eQVzz/h, for the isotope's tabulated quadrupole moment Q (Stone, IAEA, INDC(NDS)-0833, 2021). A site's number counts its element's sites in the structure's order.", "Spin–orbit coupling is left out, which can move the gradients at and beside Tl. In our tests it moved some heavy elements' by next to nothing, and Bi's in Bi₂Se₃ by over half.", "We haven't compared a gradient at Tl with measurement, so the known error doesn't cover it.", "The remaining notes are on the crystal's structure and ground state.", "The gap in r²SCAN is typically 20 to 30% too narrow, by our tests."], "caution": "Some of these results are doubtful; see the notes after them.", "structure": {"origin_choice": 2, "cell": {"a": 10.875, "b": 12.561, "c": 15.825}, "sites": [["Tl", "16e", 0.3295, 0.125, 0.125], ["Mo", "16f", 0.125, 0.4064, 0.125], ["P", "16g", 0.125, 0.125, 0.494], ["O", "32h", 0.0335, 0.0668, 0.4338], ["O", "32h", 0.0588, 0.0415, 0.7035], ["O", "32h", 0.0693, 0.3207, 0.1987]], "relaxed_in": "r²SCAN", "starting_structure": "a measured one from the Crystallography Open Database"}, "values": {"sites": {"Tl": {"Vzz_1e21_V_per_m2": -5.71, "asymmetry": 0.54}, "Mo": {"Vzz_1e21_V_per_m2": -6.45, "asymmetry": 0.86, "isotope": "95Mo", "quadrupole_coupling_size_MHz": 3.43, "highest_NQR_line_MHz": 0.929}, "P": {"Vzz_1e21_V_per_m2": 2.71, "asymmetry": 0.83}, "O1": {"Vzz_1e21_V_per_m2": 10.3, "asymmetry": 0.33, "Vzz_axis": "towards a neighbouring P", "isotope": "17O", "quadrupole_coupling_size_MHz": 6.4, "highest_NQR_line_MHz": 1.88}, "O2": {"Vzz_1e21_V_per_m2": 8.84, "asymmetry": 0.39, "Vzz_axis": "towards a neighbouring P", "isotope": "17O", "quadrupole_coupling_size_MHz": 5.47, "highest_NQR_line_MHz": 1.6}, "O3": {"Vzz_1e21_V_per_m2": 6.46, "asymmetry": 0.06, "Vzz_axis": "at 90° to its shortest bond (to Mo)", "isotope": "17O", "quadrupole_coupling_size_MHz": 4.0, "highest_NQR_line_MHz": 1.2}}}, "ground_state": {"method": "r²SCAN", "program": "dft", "energy_above_hull_meV_per_atom": 0, "magnetic_order": "none"}, "notes_on_the_results": {"notes": ["By Löwdin's projections, O1's p orbital along the axis of Vzz holds 1.52 electrons, and the two across it 1.76 each on average; O2's p orbital along the axis of Vzz holds 1.56 electrons, and the two across it 1.77 each on average; O3's p orbital along the axis of Vzz holds 1.43 electrons, and the two across it 1.58 each on average. These counts move charge from anions to cations, so they compare only between sites with like neighbours, and to about 0.03 electron. In our tests such counts followed large changes of a gradient, but not always those of about 10%.", "Where the asymmetry is near 1, Vzz's sign and axis say little."]}, "run_times": {"this_property": ["r²SCAN single point with electric field gradients (36 atoms, 75 k-points): 13 s on 16 vCPUs (AMD EPYC).", "r²SCAN single point (36 atoms, 75 k-points): 26 s on 16 vCPUs (AMD EPYC).", "Together these used 10 vCPU-minutes."]}}